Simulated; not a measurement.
{"formula": "Cu3InTiS4", "space_group": "P2_1/m", "property": "orbital make-up of the electronic states", "method": {"name": "r²SCAN, with Löwdin's projections of the states", "program": "our DFT code", "known_error": "In our tests on 61 crystals, our DFT code and VASP agreed within 0.05 eV on a centre and 1 point on a share nine times in ten, but another choice of orbitals often changes a share by 10 to 60% of itself, and typically moves a centre by 0.1 eV, or by 0.3 for an early metal's d and 0.7 for a metal's p."}, "notes": ["Our DFT code projects the states on free atoms' orbitals, made orthogonal by Löwdin's method, and our own script averages over energy, so counts and shares are approximate.", "A shell's centre is the mean energy of the middle 80% of its filled states, over all its element's atoms, and its marks are the means around their 10% and 90% points. Its count includes its share of the bonds, so a formally empty shell has one too.", "Energies are from the valence-band top, and states are counted down to −12 eV, or −17 for In 5s, In 5p, Ti 3d and S 3p. A shell may have gaps between its marks, so its centre is a mean and needn't be a level. Weight in a distant band can pull a mark far out, and the centre too.", "The shares of the highest filled and the lowest empty state are means over any states that are degenerate with them. Those within 0.3 eV can differ, since a flatter band nearby can outweigh that state.", "The rest of the states lies in shells that aren't named, such as most elements' outer s, or in no orbital, as between the atoms. Most metals' empty p shells aren't projected on, so their neighbours' counts and shares take in part of that weight.", "These states are calculated without spin–orbit coupling, which would split In 5p.", "The remaining notes are on the crystal's structure and ground state.", "r²SCAN puts Cu's and Ag's filled d levels too high, so such a compound's gap is typically 0.6 to 1.1 eV too narrow, and can close."], "caution": "The crystal's structure or ground state is in some doubt; see the notes after the results.", "values": {"filled_shells": {"Cu 3d": {"electrons_per_atom": 9.7, "centre_eV": -2.31, "lower_mark_eV": -4.2, "upper_mark_eV": -1.0}, "In 5s": {"electrons_per_atom": 1.9, "centre_eV": -3.11, "lower_mark_eV": -5.7, "upper_mark_eV": -1.1}, "In 5p": {"electrons_per_atom": 0.9, "centre_eV": null, "lower_mark_eV": null, "upper_mark_eV": -1.2}, "Ti 3d": {"electrons_per_atom": 2.8, "centre_eV": -2.81, "lower_mark_eV": null, "upper_mark_eV": -0.9}, "S 3p": {"electrons_per_atom": 4.8, "centre_eV": -3.65, "lower_mark_eV": -5.8, "upper_mark_eV": -0.9}}, "shares_within_0.3_eV_of_the_valence_band_top_percent": {"Cu 3d": 49, "S 3p": 43, "Ti 3d": 3, "In 5s": 1, "In 5p": 1, "the rest": 3}, "shares_within_0.3_eV_of_the_conduction_band_bottom_percent": {"Ti 3d": 58, "In 5p": 13, "S 3p": 11, "Cu 3d": 5, "the rest": 13}, "shares_of_the_highest_filled_state_percent": {"Cu 3d": 49, "S 3p": 47, "Ti 3d": 1, "the rest": 2}, "shares_of_the_lowest_empty_state_percent": {"Ti 3d": 51, "In 5p": 19, "S 3p": 7, "Cu 3d": 6, "the rest": 17}}, "structure": {"cell": {"a": 5.561, "b": 7.382, "c": 9.665, "beta": 108.25}, "sites": [["Cu", "2e", 0.1374, 0.25, 0.2861], ["Cu", "4f", 0.2684, 0.0075, 0.4972], ["In", "2e", 0.0466, 0.25, 0.8752], ["Ti", "2e", 0.6332, 0.25, 0.2775], ["S", "2e", 0.7822, 0.25, 0.089], ["S", "2e", 0.9744, 0.25, 0.4926], ["S", "4f", 0.3954, 0.5018, 0.2882]], "relaxed_in": "r²SCAN", "starting_structure": "a calculated one from the Open Quantum Materials Database"}, "ground_state": {"method": "r²SCAN", "program": "our DFT code", "energy_above_hull_meV_per_atom": 122, "magnetic_order": "none"}, "notes_on_the_results": {"notes": ["Part of In 5p lies far down, among the s bands, which pull its lower mark down to −13.2 eV, and can pull its centre too, which comes out at −4.63 eV, so neither is given as a value.", "Part of Ti 3d lies far down, among the s bands, which pull its lower mark down to −7.5 eV, so that isn't given as a value.", "The remaining notes are on the crystal's structure and ground state.", "The crystal's relaxation moved far from the starting structure."]}, "run_times": {"this_property": ["Our DFT code, r²SCAN single point with density of states (18 atoms, 60 k-points, 528-point k-mesh for the density of states): 52 s on 16 vCPUs (AMD EPYC)."]}}